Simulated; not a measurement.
{"formula": "BaCu2GeS4", "space_group": "P3_121", "property": "point defect", "of": {"defect": "Ba vacancy"}, "method": {"name": "r²SCAN supercell at one k-point, searched from several starting structures in PBEsol, corrected for its size, and set against HSE06's band edges", "program": "VASP 6.6.1, with our DFT code for the band edges and the permittivity, and pydefect 0.10.1 for the correction"}, "notes": ["Charges from +2 to −2 were calculated, in a supercell of 72 atoms whose images lie 10.8 Å apart. There, at one mean-value k-point, away from Γ, VASP relaxed 30 defect structures with PBEsol, and then, with r²SCAN, the best at each charge that the defect held. A relaxation stops, often at its first step in the second functional, once it is predicted to gain under 4 meV more in the first or 8 meV in the second, and that gain is counted. One that runs out of steps may have up to 50 meV left. The size correction (after Kumagai and Oba) uses a static permittivity of 10.3 to 10.4 by axis.", "At a charge of 0 or above, the vacancy's holes can bond the anions around it in many ways. So further starting structures brought those anions together, or moved one towards the empty site. The most promising new structures, if any, were also relaxed in r²SCAN, and count where it finds them clearly lower. A still lower one isn't ruled out.", "The remaining notes are on the crystal's structure and ground state.", "A measured crystal that otherwise matches it is reported with a distortion to a lower symmetry, which the calculated one lacks.", "r²SCAN puts Cu's and Ag's filled d levels too high, so such a compound's gap is typically 0.6 to 1.1 eV too narrow, and can close."], "caution": "Some of these results are doubtful; see the notes after them.", "structure": {"cell": {"a": 6.229, "c": 15.446}, "sites": [["Ba", "3a", 0.4318, 0, "1/3"], ["Cu", "6c", 0.0684, 0.4218, 0.4221], ["Ge", "3b", 0.2886, 0, "5/6"], ["S", "6c", 0.0461, 0.5306, 0.0528], ["S", "6c", 0.0944, 0.7632, 0.498]], "relaxed_in": "r²SCAN", "starting_structure": "a measured one from the Crystallography Open Database"}, "values": {"host_band_gap_eV": 2.39, "stable_charges": [0, -1, -2], "further_charges_may_be_stable": true, "transition_levels": [{"charges": "0/-1", "above_valence_band_eV": null, "below_conduction_band_eV": null}, {"charges": "-1/-2", "above_valence_band_eV": null, "below_conduction_band_eV": null}], "formation_energy_with_fermi_level_at_valence_band_top_eV": {"0": null, "-1": null, "-2": 3.45}, "formation_energy_with_fermi_level_in_mid_gap_eV": 1.07, "growth_for_these_energies": {"favours_the_defect": "most", "chemical_potentials_from_elements_at_0_K_eV": {"Ba": -4.37}, "in_equilibrium_with": ["solid Ba₂GeS₄ (structure by analogy)", "solid Cu₃GeS₄ from Alexandria"]}, "opposite_growth": {"chemical_potentials_from_elements_at_0_K_eV": {"Ba": -4.27}, "in_equilibrium_with": ["elemental Cu", "solid Ba₂GeS₄ (structure by analogy)"], "adds_to_formation_energy_eV": 0.1}, "unpaired_electrons": {"-1": 1, "-2": 0}}, "ground_state": {"method": "r²SCAN", "program": "our DFT code", "energy_above_hull_meV_per_atom": 0, "magnetic_order": "none"}, "notes_on_the_results": {"notes": ["Aligned by the mean electrostatic potential, HSE06's valence-band top lies 0.67 eV below r²SCAN's, and its conduction-band bottom 0.24 eV above r²SCAN's, whose gap is 1.48 eV with the supercell's settings. Unless it is said below, a deep level stays put while those edges move, so its depth changes by that edge's shift.", "The level (0/−1) isn't given: a further hole may well be held like the one before it, but this method can't show how deeply. It isn't known whether the defect can turn positive. At a charge of −1 the hole has a wide orbital made of the band's own states, so that hole's energy is counted from the valence-band top, and moves with it from r²SCAN to HSE06. It isn't clear whether one of its orbitals shifts with a band edge from r²SCAN to HSE06, which leaves its level (−1/−2) unsettled.", "At a charge of −2, its 8 nearest S (at first 3.16 to 3.25 Å away) move about 0.05 Å inwards, and its 6 nearest Cu (at first 3.44 to 3.81 Å away) move by up to 0.2 Å inwards. At a charge of −1, with one unpaired electron and 48% of the atoms' spin on seven Cu, its 8 nearest S (at first 3.16 to 3.25 Å away) move about 0.05 Å inwards, and its 6 nearest Cu (at first 3.44 to 3.81 Å away) move about 0.1 Å inwards.", "At a charge of −1 the defect can capture an electron from the conduction-band bottom, which frees 2.09 eV. Its luminescence isn't settled, since its level (−1/−2) turns on whether one of its orbitals moves with a band edge, which is in doubt, so these numbers are only for information. The atoms then move, by 0.8 amu^½ Å in mass-weighted distance, and give 0.10 eV to phonons, so the emission peaks at 1.98 eV. Of that relaxation, 0.07 eV is the correction for the cell's size, mostly for the ions' polarisation beyond it. The motion and its forces are only those within the cell. They relax too little within the cell for the phonons' energy to be told from noise, but by a classical estimate the band is 0.17 eV wide at half its height at 300 K. As it came, that energy is 29 meV, for a Huang–Rhys factor of 3.6, which is only for information. The two states' parabolas cross 9.6 eV up, which is the classical barrier to capture without light. Any error in HSE06's gap passes into these energies.", "These further numbers aren't settled. By r²SCAN's own states, at 0, −1 and −2, (0/−1) lies 0.03 eV inside the valence band. A carrier in a wide orbital is counted from its band edge there, and moves with it from r²SCAN to HSE06. The energy of so spread a hole depends on the cell. At its one k-point, the perfect crystal's highest filled level lies 0.14 eV below the valence-band top.", "These numbers aren't settled, and are only for information. With the Fermi level at the valence-band top, the formation energy came out at 3.06 eV or less at a charge of 0 and 3.15 eV at −1. A bound isn't a run's energy, but that of the next charge with a weakly bound carrier added. Counted from the valence-band top, the runs put the level (−1/−2) at 0.30 eV.", "With the Fermi level less than 0.66 eV below the conduction-band bottom its energy is below zero, so it would form until it had pushed the Fermi level back.", "The remaining notes are on the crystal's structure and ground state.", "The crystal's relaxation began in space group P3_1 with 24 atoms in the primitive cell, and ended within 0.03 Å of the higher symmetry of space group P3_121."], "on_the_method": {"known_error": "This sort of defect wasn't checked systematically, but donors' levels deeper than 0.1 eV were 0.4 eV from measured ones on average, and anion vacancies' 0.6 eV; formation energies were 0.5 eV off for Schottky and Frenkel pairs, nearly all in halides, and a like calculation of neutral oxygen vacancies was 0.8 eV off."}}, "run_times": {"this_property": ["Our DFT code, r²SCAN single point (24 atoms, 36 k-points): 27 s on 4 vCPUs (Intel Xeon Platinum 8259CL).", "Our DFT code, HSE06 single point with band energies (24 atoms, 36 k-points, bands at 1 k-point): 4.3 min on 16 vCPUs (AMD EPYC).", "Our DFT code, r²SCAN single point with band energies (24 atoms, 50 k-points, bands at 4 k-points): 38 s on 4 vCPUs (Intel Xeon Platinum 8488C).", "Our DFT code, r²SCAN DFPT Γ-point phonons, permittivity and Born charges with their ground state (24 atoms, 50 k-points, further k-points of its own for the field's response): 4.0 min on 16 vCPUs (AMD EPYC).", "pydefect, finite-size charge corrections, 21 runs: 2 to 4 s each on 4 vCPUs, summing to 47 s.", "Its runs, timed or not, include those on the perfect crystal, and any on an element, but not those behind its hull of competing phases."]}}